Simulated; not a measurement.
{"formula": "BaSr4S5", "space_group": "Immm", "property": "spin–orbit splittings at the band edges", "method": {"name": "r²SCAN with spin–orbit coupling", "program": "dft", "known_error": "In our tests on 11 semiconductors with no atom heavier than tellurium, r²SCAN's split-off energies were typically 5% under the measured ones (in Carrier and Wei, arXiv:cond-mat/0403409), while its gaps are usually too narrow, and its spin splittings have had only one test against measurement (Sakano et al., arXiv:1205.3005)."}, "notes": ["The bands, and so the gap, were made self-consistent with spin–orbit coupling, with no atom moved.", "The crystal has an inversion, which with time reversal keeps every level twofold, so no band's spins are split.", "Coordinates of k are in the reciprocal axes of the conventional cell.", "The remaining notes are on the crystal's structure and ground state.", "The gap in r²SCAN+rVV10 is typically 20 to 30% too narrow, by our tests."], "structure": {"cell": {"a": 4.301, "b": 6.108, "c": 21.57}, "sites": [["Ba", "2a", 0, 0, 0], ["Sr", "4i", 0, 0, 0.2023], ["Sr", "4i", 0, 0, 0.3983], ["S", "2d", 0.5, 0, 0.5], ["S", "4j", 0.5, 0, 0.106], ["S", "4j", 0.5, 0, 0.3007]], "relaxed_in": "r²SCAN+rVV10", "starting_structure": "a calculated one from the Alexandria database"}, "values": {"r²SCAN_gap_without_the_coupling_eV": 2.78, "r²SCAN_gap_with_the_coupling_eV": 2.74, "valence_top_at": "Γ", "conduction_bottom_at": "zone-boundary point k = (0.5, 0, 0.5)", "valence_split_off_energy_eV": 0.12, "valence_spin_splitting_meV": 0, "valence_spin_splitting_coefficient_α_eV_Å": 0, "conduction_spin_splitting_meV": 0, "conduction_spin_splitting_coefficient_α_eV_Å": 0}, "ground_state": {"method": "r²SCAN+rVV10", "program": "dft", "energy_above_hull_meV_per_atom": 14, "magnetic_order": "none"}, "notes_on_the_results": {"notes": ["Without the coupling, the valence edge at Γ has three levels within 20 meV. With it, the second pair of levels there lies 15 meV lower than the first, and the third 125 meV lower. That fits one threefold level which the crystal field has split, with a split-off energy of 117 meV, though the levels' orbitals weren't examined.", "Without the coupling, the conduction edge isn't a threefold level that lies clear of the other bands, so it gets no split-off energy."]}, "run_times": {"this_property": ["r²SCAN single point, 2 runs (10 atoms): 11 s (36 k-points) and 14 s (200 k-points) on 4 vCPUs (AMD EPYC).", "r²SCAN single point with band energies, 2 runs (10 atoms, 36 k-points): 10 s (bands at 13 k-points) and 21 s (bands at 60 k-points) on 4 vCPUs (AMD EPYC).", "r²SCAN+SOC single point with band energies (10 atoms, 36 k-points, with a search for the band edges over many further k-points): 14 s on 16 vCPUs (AMD EPYC).", "Together these used 7.5 vCPU-minutes."]}}